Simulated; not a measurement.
{"material": "amorphous SiO₂/largely crystalline HfO₂ with an oxide layer of 50% La and 50% Y", "family": "dipole layers between amorphous silica and largely crystalline hafnia", "design": {"dopant": "Y", "codopant": "La", "share": 50}, "added_cations_1e14_per_cm2": {"La": 3.63, "Y": 3.63}, "method": "Learned potentials made this structure. NEP89 quenched the two films, and PET-MAD relaxed them, and then, with every mass set to 25 u, melted the middle of the stack at 5000 K, held it at 3200 K for 4.5 ps, cooled it to 1400 K in 9 ps and then to 100 K, and relaxed it. r²SCAN at 500 eV (PAW, Γ point, dipole correction) then relaxed it for up to 12 steps, towards 0.12 eV/Å. Atoms tagged 0 stayed where the potentials put them, and those tagged 2 moved as one body. The undoped stacks' and crystalline oxides' values were calculated beforehand in the DFT code, with the same PAW files. A threshold shift is the vacuum step of a blank, which is the same stack with a layer of HfO₂, less this stack's.", "check_against_measurements": "This method missed its check: for six elements, differences between mean shifts were 0.32 V off, where 0.25 was allowed and predicting no change gives 0.44. That supports a large change's direction, and not its size. The other quantities are unchecked. Measured with Y alone, in other stacks: −0.14 V for 0.1 nm of its oxide, and −0.22 V for 0.7 nm (Zheng et al., IEEE Transactions on Electron Devices, 2022).", "limits": "There is no silicon channel, gate metal or fixed charge, and the layer was put at the interface by hand. The potentials have no explicit long-range electrostatics. PET-MAD's energies favour large dipoles more than r²SCAN's do, so it probably exaggerates differences between layers. The slab's free faces can set its gap. The melt's height is fixed by an assumed volume for each oxide, which the added thickness mostly repeats.", "note": "This is one small glass. Its step scatters from glass to glass by 0.6 to 1.2 V, depending on the layer, so only the mean of many is a prediction. A state's shares are as the DFT code divides it among the atoms, and another division would give other shares.", "zero_of_the_shifts": "The blank only adds HfO₂ to HfO₂, which should shift nothing, yet its vacuum step lies 0.26 ± 0.05 V from that of the stack with no layer, for an unknown cause. So the zero of these shifts is unsure by about that much, and those from the blank were mostly more negative than the measured ones.", "threshold_shift_of_all_cells_V": {"mean": -0.47, "standard_error": 0.073, "cells": 127, "mean_from_the_stack_with_no_layer": -0.209}, "r2SCAN": {"vacuum_step_hafnia_less_silica_eV": -1.402, "slab_gap_eV": 4.328, "highest_filled_state_shares": {"Si": 0.04, "O": 0.94, "Hf": 0.01, "Y": 0.01, "La": 0.0}, "lowest_empty_state_shares": {"Si": 0.03, "O": 0.42, "Hf": 0.08, "Y": 0.07, "La": 0.4}, "threshold_shift_V": -0.69, "largest_force_left_eV_per_angstrom": 0.081, "dopants": {"La": {"effective_coordination_number": 5.32, "oxygen_bond_angstrom": 2.409, "share_of_its_oxygens_on_Si": 0.38, "share_of_its_oxygens_on_Hf": 0.52}, "Y": {"effective_coordination_number": 5.0, "oxygen_bond_angstrom": 2.25, "share_of_its_oxygens_on_Si": 0.32, "share_of_its_oxygens_on_Hf": 0.58}}, "Si_O_Si_bridges": 43, "oxygens_on_one_Si": 10, "O_O_bonds": 0}, "structure_from_the_learned_potentials": {"cell_angstrom": [10.5, 10.5, 29.0], "elements": "Si O Si Si Si O O O O Si O O Si O O O O O Si O O Si O O Si Si O Si O Si O O O O Si O O Si O Si O O O Si Si O Si Si Si O Si O O O Si O O O O O O O O Si O O O O O Si O O O Hf Hf Hf Hf Hf Hf O Hf O Hf O O O O O Hf Hf O O O O Hf O O O Hf O O O O O Hf O O O O Hf Hf Hf Hf O O O O O O O O Hf O Hf O O O Hf O O O O Hf O O O O Hf O Hf O O Hf O O O O Y O La La O Y La Y O O O La O O O O Y", "tags": "11110110001110111110001100100110001001000111100100111100011001000011011112122121111121212221122221111212121121221211221111211221112211222222122211111111111111111111", "positions_angstrom": [[0.321, 7.664, 11.256], [1.86, 7.743, 10.683], [8.324, 9.127, 11.68], [2.634, 7.903, 9.257], [8.864, 7.868, 6.266], [9.631, 2.147, 11.714], [5.101, 8.312, 12.014], [5.533, 2.681, 6.603], [7.373, 4.471, 5.963], [2.384, 2.802, 8.819], [7.98, 0.256, 11.882], [0.756, 4.064, 12.17], [4.344, 3.685, 13.738], [10.433, 10.126, 8.494], [3.344, 0.462, 14.883], [8.576, 1.288, 9.576], [9.904, 7.165, 9.974], [3.238, 1.622, 9.554], [8.416, 7.396, 9.325], [9.747, 3.645, 5.314], [7.304, 3.575, 8.407], [9.928, 2.061, 5.694], [7.866, 8.37, 12.995], [3.06, 9.94, 12.527], [4.35, 5.27, 8.723], [6.373, 3.944, 7.114], [3.31, 9.374, 9.218], [0.784, 9.171, 7.482], [3.167, 4.187, 8.604], [2.741, 9.589, 14.093], [9.328, 4.099, 10.187], [6.188, 0.344, 5.585], [8.029, 0.079, 7.43], [1.421, 7.861, 8.168], [0.046, 3.364, 10.951], [2.064, 2.247, 7.356], [4.922, 0.519, 7.937], [5.942, 4.091, 11.335], [10.311, 8.581, 6.345], [8.949, 4.845, 6.096], [3.718, 6.763, 8.803], [0.386, 6.829, 12.616], [10.01, 9.116, 11.623], [8.472, 4.588, 8.932], [4.118, 0.282, 9.329], [1.906, 10.106, 6.799], [2.13, 1.106, 6.222], [8.165, 1.683, 11.061], [5.07, 1.144, 6.437], [5.334, 5.141, 7.455], [4.97, 0.75, 14.759], [4.978, 0.138, 10.707], [6.968, 2.755, 11.149], [7.717, 5.944, 9.396], [7.746, 10.481, 5.824], [3.649, 1.097, 5.639], [9.071, 6.394, 5.591], [5.2, 4.72, 10.017], [5.132, 4.964, 14.307], [9.815, 1.931, 7.324], [0.899, 1.515, 5.224], [4.693, 3.408, 12.199], [9.45, 4.824, 7.653], [9.256, 0.728, 8.262], [8.181, 7.773, 7.751], [7.981, 8.925, 5.384], [1.163, 9.466, 14.417], [6.673, 5.265, 12.111], [8.751, 1.072, 5.107], [4.665, 9.832, 12.092], [7.757, 8.56, 10.261], [1.064, 2.929, 9.765], [0.288, 6.829, 18.24], [7.073, 9.192, 23.464], [5.266, 5.589, 18.76], [8.823, 6.608, 22.365], [5.321, 1.356, 22.362], [3.527, 2.933, 19.669], [5.321, 6.605, 22.366], [8.176, 3.928, 15.963], [7.064, 2.97, 19.704], [1.665, 4.159, 19.496], [7.469, 9.14, 16.24], [8.993, 7.854, 16.242], [1.82, 10.487, 23.833], [6.764, 4.384, 18.184], [0.076, 5.199, 21.886], [3.591, 6.826, 18.427], [0.072, 9.194, 23.465], [1.821, 6.606, 22.369], [0.068, 10.448, 21.881], [4.176, 9.159, 17.777], [8.951, 4.271, 19.403], [3.57, 10.444, 21.878], [0.072, 3.942, 23.466], [7.073, 2.469, 22.075], [1.819, 2.793, 23.89], [5.381, 1.591, 20.122], [4.189, 7.644, 16.413], [3.604, 8.336, 14.58], [10.176, 9.488, 18.594], [8.823, 8.043, 23.892], [7.138, 9.603, 18.184], [5.321, 10.484, 23.835], [6.975, 8.288, 19.814], [0.073, 7.725, 22.074], [1.884, 6.892, 20.302], [8.82, 7.427, 20.255], [8.82, 10.485, 23.839], [3.629, 8.313, 19.815], [8.823, 1.357, 22.364], [3.572, 9.192, 23.463], [0.23, 8.014, 19.883], [1.822, 8.046, 23.893], [5.293, 9.486, 19.971], [5.331, 6.984, 20.308], [7.074, 10.442, 21.879], [3.571, 7.718, 22.077], [5.162, 5.893, 16.702], [5.225, 4.033, 20.107], [1.936, 9.357, 19.801], [5.376, 0.36, 18.382], [0.071, 2.476, 22.072], [1.1, 0.389, 18.781], [1.765, 1.72, 20.266], [7.073, 7.719, 22.075], [8.819, 5.234, 23.836], [1.951, 5.574, 17.992], [6.865, 6.994, 18.357], [5.028, 2.424, 14.721], [5.322, 2.792, 23.889], [3.568, 5.192, 21.883], [10.445, 3.172, 19.996], [1.49, 0.06, 16.935], [7.069, 5.193, 21.881], [3.571, 2.469, 22.075], [5.32, 5.234, 23.839], [3.57, 3.941, 23.466], [8.823, 2.793, 23.892], [1.819, 1.358, 22.361], [3.574, 1.497, 18.214], [5.322, 8.044, 23.889], [7.072, 3.94, 23.464], [1.822, 5.236, 23.845], [5.436, 0.134, 13.343], [2.803, 3.671, 14.201], [8.79, 1.869, 20.31], [6.034, 3.972, 16.142], [3.696, 4.188, 18.006], [1.008, 5.208, 14.03], [10.033, 0.472, 13.651], [0.073, 2.12, 18.204], [0.556, 8.574, 16.515], [8.691, 5.745, 17.562], [8.942, 2.018, 16.667], [5.764, 0.281, 16.079], [2.169, 7.033, 16.333], [6.912, 1.854, 18.004], [2.085, 2.36, 16.209], [6.087, 8.0, 15.424], [0.085, 2.086, 15.098], [8.616, 0.139, 15.49], [1.07, 4.53, 16.552], [6.14, 7.002, 13.292]]}, "structure_after_r2SCAN": {"cell_angstrom": [10.5, 10.5, 29.0], "elements": "Si O Si Si Si O O O O Si O O Si O O O O O Si O O Si O O Si Si O Si O Si O O O O Si O O Si O Si O O O Si Si O Si Si Si O Si O O O Si O O O O O O O O Si O O O O O Si O O O Hf Hf Hf Hf Hf Hf O Hf O Hf O O O O O Hf Hf O O O O Hf O O O Hf O O O O O Hf O O O O Hf Hf Hf Hf O O O O O O O O Hf O Hf O O O Hf O O O O Hf O O O O Hf O Hf O O Hf O O O O Y O La La O Y La Y O O O La O O O O Y", "tags": "11110110001110111110001100100110001001000111100100111100011001000011011112122121111121212221122221111212121121221211221111211221112211222222122211111111111111111111", "positions_angstrom": [[0.324, 7.692, 11.236], [1.868, 7.745, 10.683], [8.391, 9.176, 11.664], [2.64, 7.91, 9.255], [8.864, 7.868, 6.266], [9.628, 2.197, 11.672], [5.254, 8.42, 12.026], [5.533, 2.681, 6.603], [7.373, 4.471, 5.963], [2.384, 2.802, 8.819], [8.013, 0.295, 11.866], [0.812, 4.072, 12.082], [4.396, 3.869, 13.719], [10.433, 10.126, 8.494], [3.38, 0.673, 14.707], [8.58, 1.307, 9.563], [9.909, 7.176, 9.958], [3.228, 1.62, 9.564], [8.417, 7.414, 9.326], [9.747, 3.645, 5.314], [7.304, 3.575, 8.407], [9.928, 2.061, 5.694], [7.985, 8.436, 13.005], [3.174, 10.031, 12.412], [4.35, 5.27, 8.723], [6.373, 3.944, 7.114], [3.318, 9.382, 9.238], [0.784, 9.171, 7.482], [3.167, 4.187, 8.604], [2.812, 9.759, 13.977], [9.324, 4.148, 10.174], [6.188, 0.344, 5.585], [8.029, 0.079, 7.43], [1.421, 7.861, 8.168], [0.045, 3.392, 10.894], [2.064, 2.247, 7.356], [4.922, 0.519, 7.937], [5.986, 4.154, 11.317], [10.311, 8.581, 6.345], [8.949, 4.845, 6.096], [3.718, 6.763, 8.803], [0.318, 6.857, 12.595], [10.065, 9.176, 11.559], [8.46, 4.612, 8.92], [4.128, 0.293, 9.326], [1.906, 10.106, 6.799], [2.13, 1.106, 6.222], [8.158, 1.713, 11.038], [5.07, 1.144, 6.437], [5.334, 5.141, 7.455], [5.01, 0.924, 14.667], [5.08, 0.184, 10.635], [6.975, 2.789, 11.142], [7.704, 5.966, 9.384], [7.746, 10.481, 5.824], [3.649, 1.097, 5.639], [9.071, 6.394, 5.591], [5.219, 4.75, 10.006], [5.251, 5.107, 14.265], [9.815, 1.931, 7.324], [0.899, 1.515, 5.224], [4.73, 3.524, 12.195], [9.45, 4.824, 7.653], [9.256, 0.728, 8.262], [8.181, 7.773, 7.751], [7.981, 8.925, 5.384], [1.231, 9.61, 14.252], [6.776, 5.316, 12.053], [8.751, 1.072, 5.107], [4.79, 9.932, 12.049], [7.784, 8.588, 10.266], [1.036, 2.916, 9.714], [0.41, 7.046, 18.13], [7.189, 9.428, 23.35], [5.387, 5.795, 18.673], [8.939, 6.844, 22.252], [5.436, 1.593, 22.249], [3.626, 3.143, 19.568], [5.437, 6.842, 22.253], [8.3, 4.19, 15.864], [7.164, 3.154, 19.571], [1.808, 4.36, 19.426], [7.562, 9.36, 16.129], [9.101, 8.104, 16.147], [1.936, 10.723, 23.72], [6.91, 4.619, 18.13], [0.192, 5.436, 21.772], [3.704, 6.988, 18.343], [0.188, 9.431, 23.351], [1.937, 6.843, 22.256], [0.184, 10.685, 21.767], [4.263, 9.325, 17.702], [9.147, 4.41, 19.175], [3.685, 10.68, 21.765], [0.188, 4.179, 23.353], [7.188, 2.706, 21.961], [1.935, 3.029, 23.777], [5.502, 1.798, 19.973], [4.305, 7.808, 16.33], [3.703, 8.576, 14.556], [10.431, 9.71, 18.436], [8.939, 8.28, 23.778], [7.251, 9.84, 18.074], [5.437, 10.721, 23.722], [7.088, 8.519, 19.706], [0.188, 7.961, 21.961], [1.997, 7.115, 20.187], [8.94, 7.686, 20.122], [8.935, 10.722, 23.726], [3.753, 8.493, 19.72], [8.939, 1.593, 22.251], [3.688, 9.429, 23.35], [0.362, 8.257, 19.763], [1.937, 8.283, 23.78], [5.404, 9.704, 19.87], [5.454, 7.198, 20.208], [7.189, 10.679, 21.766], [3.687, 7.955, 21.964], [5.287, 6.051, 16.621], [5.322, 4.238, 20.011], [2.092, 9.573, 19.754], [5.47, 0.54, 18.262], [0.187, 2.713, 21.958], [1.426, 0.581, 18.604], [1.885, 1.926, 20.17], [7.188, 7.956, 21.962], [8.934, 5.471, 23.723], [2.038, 5.767, 17.888], [6.951, 7.233, 18.251], [5.043, 2.598, 14.708], [5.438, 3.029, 23.775], [3.684, 5.428, 21.77], [10.594, 3.307, 19.848], [1.642, 0.238, 16.71], [7.185, 5.43, 21.767], [3.686, 2.706, 21.962], [5.435, 5.47, 23.725], [3.686, 4.178, 23.353], [8.939, 3.03, 23.779], [1.935, 1.595, 22.248], [3.569, 1.602, 18.166], [5.438, 8.28, 23.776], [7.188, 4.177, 23.351], [1.937, 5.472, 23.732], [5.527, 0.321, 13.266], [2.855, 3.923, 14.165], [8.886, 2.07, 20.18], [6.152, 4.112, 16.114], [3.802, 4.312, 17.868], [0.784, 5.145, 13.999], [10.094, 0.634, 13.588], [0.287, 2.252, 18.073], [0.692, 8.751, 16.394], [8.807, 5.989, 17.47], [9.118, 2.292, 16.574], [5.784, 0.436, 15.988], [2.296, 7.174, 16.254], [6.958, 2.11, 17.819], [2.227, 2.554, 16.11], [6.195, 8.173, 15.357], [0.181, 2.362, 14.953], [8.684, 0.411, 15.425], [1.077, 4.694, 16.523], [6.275, 7.065, 13.265]]}, "run_times": ["melt and quench of 2 cells with the learned potential PET-MAD, 64 runs (164 atoms): 2,555 to 6,030 s each on 4 vCPUs (AMD EPYC, Intel Xeon).", "r²SCAN relaxation, 128 runs (164 atoms): 91 to 1,056 s each on 16 vCPUs (AMD EPYC, Intel Xeon).", "HSE06 single point, 4 runs (164 atoms): 394 to 1,043 s each on 16 vCPUs (AMD EPYC, Intel Xeon)."]}